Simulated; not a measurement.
{"formula": "Pt(NH3)2Cl2", "space_group": "P-1", "property": "relaxed structure and formation energy", "method": {"name": "r²SCAN+rVV10", "program": "dft", "known_error": "On molecular and organic crystals with hydrogen in our tests, none with a Hubbard U, it put 14 formation energies 0.1 eV per atom below their measured enthalpies, and made volumes 5% too small, on average. Its competing phases and elements may have used any of our builds. Put on one zero, their energies agreed within 0.13 meV per atom in nine of ten, but about one magnetic run in fifty ended in another state."}, "notes": ["The values with spin–orbit coupling rest on a further run, with no atom moved. All the others leave it out.", "The hull is built from a list of measured and predicted phases of these elements, in the same method. Most of those were relaxed by a learned potential and then loosely by DFT, which in a few left the potential's cell as it was.", "In our tests the cohesive energies of 22 transition metals missed by 0.4 eV per atom on average, and a compound carries its elements' errors in proportion.", "The formation energy leaves out zero-point energy, which matters with so much hydrogen, and in our tests those of compounds rich in N–H bonds lay 0.06 to 0.19 eV per atom below their measured enthalpies.", "The cohesive energy is relative to free atoms, and not to free molecules.", "A label such as N1 counts that element's sites, in the structure's order.", "The formation energy is relative to fcc Pt, N₂ molecules, H₂ molecules and Cl₂ molecules."], "caution": "Some of these results are doubtful; see the notes after them.", "structure": {"cell": {"a": 6.207, "b": 6.444, "c": 6.675, "alpha": 69.31, "beta": 83.55, "gamma": 87.45}, "sites": [["Pt", "2i", 0.0292, -0.009, 0.2477], ["N", "2i", 0.1326, 0.2966, 0.6977], ["N", "2i", 0.2553, 0.8347, 0.7842], ["H", "2i", 0.0264, 0.4163, 0.7161], ["H", "2i", 0.2118, 0.3539, 0.546], ["H", "2i", 0.2376, 0.6839, 0.9053], ["H", "2i", 0.2433, 0.2758, 0.8053], ["H", "2i", 0.305, 0.8074, 0.6439], ["H", "2i", 0.3793, 0.9138, 0.8158], ["Cl", "2i", 0.2136, 0.318, 0.184], ["Cl", "2i", 0.3503, 0.787, 0.2958]], "relaxed_in": "r²SCAN+rVV10", "before_relaxation": {"source": "a calculated one from the Materials Cloud three-dimensional crystals database, as copied in the data set Massive Atomic Diversity", "space_group": "P-1", "cell": {"a": 6.227, "b": 6.468, "c": 6.613, "alpha": 72.92, "beta": 83.23, "gamma": 87.01}, "sites": [["Pt", "2i", 0.0307, 0.0169, 0.2419], ["N", "2i", 0.1245, 0.2673, 0.6947], ["N", "2i", 0.2554, 0.8171, 0.7779], ["H", "2i", 0.0194, 0.3841, 0.7312], ["H", "2i", 0.1809, 0.3186, 0.5342], ["H", "2i", 0.2401, 0.6684, 0.892], ["H", "2i", 0.2532, 0.2531, 0.7829], ["H", "2i", 0.3058, 0.7929, 0.6312], ["H", "2i", 0.3783, 0.8968, 0.815], ["Cl", "2i", 0.2064, 0.3393, 0.1787], ["Cl", "2i", 0.3527, 0.8212, 0.2769]]}}, "values": {"formation_energy_eV_per_atom": -0.585, "energy_above_hull_meV_per_atom": 44, "cohesive_energy_eV_per_atom": 3.53, "band_gap_eV": 1.96, "gap_is_direct": true, "least_direct_gap_eV": 1.96, "density_g_per_cm3": 4.01, "volume_Å3_per_atom": 11.28, "magnetic_order": "none", "formation_energy_with_spin_orbit_eV_per_atom": -0.58, "band_gap_with_spin_orbit_eV": 1.88, "least_direct_gap_with_spin_orbit_eV": 1.88, "dimensions_of_bonding": 0, "is_polar": false, "nearest_neighbours_Å": {"N–H": 1.02, "Pt–N": 2.04, "Pt–Cl": 2.32}, "neighbours": {"Pt": "2 N at 2.04 and 2.05 Å (91° apart) and 2 Cl at 2.32 and 2.33 Å [PtN₂Cl₂ square]", "N1 and N2": "3 H at 1.02 Å and 1 Pt at 2.04 to 2.05 Å", "H1, H3, H5 and H6": "1 N at 1.02 Å, facing 1 Cl at 2.36 to 2.47 Å (N–H···Cl 151 to 177°)", "H2 and H4": "1 N at 1.02 Å, facing 1 Cl at 2.51 to 2.59 Å (N–H···Cl 121 to 141°)", "Cl1 and Cl2": "1 Pt at 2.32 to 2.33 Å"}, "shortest_distances_of_other_pairs_Å": {"Pt–Pt": 3.33}, "lowest_mixture_of_other_formulas": [{"formula": "NH4Cl", "space_group": "P-43m", "share_of_atoms": 0.682, "formation_energy_eV_per_atom": -0.706, "structure_is_from": "the Materials Project"}, {"formula": "(NH4)2PtCl6", "space_group": "P2_1/c", "share_of_atoms": 0.193, "formation_energy_eV_per_atom": -0.754, "structure_is_by_analogy": true}, {"formula": "Pt", "share_of_atoms": 0.08}, {"formula": "N2", "space_group": "P4_2/mnm", "share_of_atoms": 0.045, "formation_energy_eV_per_atom": -0.047, "structure_is_from": "the Materials Project"}], "energy_above_that_mixture_meV_per_atom": 44}, "measured": ["Measured: density 3.74 g/cm³ (cis isomer).", "Measured: density 3.738 g/cm³ (cis).", "Measured: formation enthalpy -467.4 kJ/mol (298 K, cis isomer).", "Measured: formation enthalpy -467.4 kJ/mol, or -0.4404 eV/atom (298 K, cis isomer).", "Measured on H6PtN2Cl2 (P4/mnc): volume 11.83 Å³/atom (293 K, diffraction)."], "notes_on_the_results": {"notes": ["DFT reaches this structure both by itself and after a learned potential has taken the relaxation's first steps. No distortion of lower symmetry was looked for, except any that an order of spins or orbitals brings, so the crystal may be unstable against one.", "The strongest bonds, judged by their lengths, form separate PtN₂H₆Cl₂ groups, and the shortest contact between those is H–Cl at 2.36 Å. Between atoms other than H it is N–Cl at 3.23 Å.", "No other structure of this formula was found to lie lower.", "No moments survive from a start with parallel spins.", "The band gap is direct, at the zone-boundary point k = (0.5, 0.5, 0). The valence bands are as high at the zone-boundary point k = (0.5, 0, 0), to within 0.01 eV. Here k is in the reciprocal axes of the conventional cell.", "In our tests on crystals of molecules, so narrow a gap in r²SCAN+rVV10 was typically 25 to 40% narrower than HSE06's."]}, "run_times": {"relaxation_and_ground_state": ["The learned potential PET-MAD, first guess at the structure, which DFT may not use (22 atoms): 18 s on 4 vCPUs (AMD EPYC).", "r²SCAN+rVV10 single point, 2 runs (22 atoms, 36 k-points, spin-polarised): 6 to 7 s each on 16 vCPUs (AMD EPYC).", "r²SCAN+rVV10 single point (22 atoms, 36 k-points): 9 s on 4 vCPUs (AMD EPYC).", "r²SCAN+rVV10 relaxation, 4 runs (22 atoms): from 9 s (36 k-points, 6 steps) to 13 s (36 k-points, 10 steps) on 16 vCPUs (AMD EPYC), summing to 44 s.", "r²SCAN+rVV10 single point with band energies, 3 runs (22 atoms, 36 k-points): from 7 s (bands at 15 k-points) to 9 s (bands at 155 k-points) on 16 vCPUs (AMD EPYC), summing to 24 s.", "r²SCAN+rVV10+SOC single point with band energies (22 atoms, 36 k-points, bands at 14 k-points): 12 s on 16 vCPUs (AMD EPYC).", "Together these used 27 vCPU-minutes."]}}